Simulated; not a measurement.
{"formula": "Sr2Cu4SnAs3", "space_group": "P-4m2", "property": "optical response and colour of a metal", "method": {"name": "r²SCAN", "program": "dft", "known_error": "In our tests on 21 metals, its reflectance near 633 nm missed the measured one by 4 percentage points in the median, but by 19 to 28 in copper, TiN and AuAl₂, and in an earlier test by 38 in VN."}, "notes": ["The spectrum is that of independent particles, without local fields or spin–orbit coupling. The free electrons' damping isn't calculated, but taken as 0.1 eV. The transitions between bands are smeared by 0.1 eV, and their lifetimes, which would smooth peaks and dips, are left out.", "A reflectance is a flat surface's at normal incidence, and the colour is that of its mirror reflection in daylight. They and ε are means over polarisations. The film is free-standing and has that mean ε, and the sunlight is AM1.5G. The sphere is far smaller than the wavelength, and a value for a range is a mean over photon energy. The dip is the lowest clear local minimum from 390 to 750 nm, and its place is only rough.", "r²SCAN puts the filled d bands of Cu too high, so any transitions from them begin too low, in a true metal by some tenths of an eV.", "The lowest plasmon is taken as the first energy at which ε₁ rises through zero with an ε₂ under 2, or under 5 if that zero is sharp. The strongest peak of energy loss can lie far higher. Over 8 eV ε₁ often grazes zero, so the plasmon can be many eV wide, and another zero could have counted. Its energy hasn't been tested against measurement."], "values": {"unscreened_plasma_energy_of_free_electrons_eV": 3.51, "least_unscreened_plasma_energy_over_polarisations_eV": 1.63, "polarisation_of_plasmon_and_onset": "across c", "lowest_plasmon_eV": 14.08, "interband_onset_eV": null, "reflectance_percent": {"450 nm": 39, "550 nm": 32, "633 nm": 36, "650 nm": 39}, "permittivity_at_633_nm": {"ε1": 3.8, "ε2": 5.8}, "dip_in_reflectance": {"wavelength_nm": 560, "reflectance_percent": 32}, "interband_ε2": {"0.5 eV": 61, "0.75 eV": 39, "1 eV": 21, "1.25 eV": 13, "1.5 eV": 7.6, "2 eV": 5.8, "3 eV": 13, "5 eV": 7.6}, "colour_CIELAB": {"L*": 64, "a*": 5, "b*": -7, "C*": 9}, "sunlight_absorbed_by_an_opaque_piece_percent": 49, "daylight_through_a_10_nm_film_percent": 48, "width_of_hyperbolic_range_eV": 0.23, "absorption_of_a_small_sphere_in_water_um2_per_um3": {"400 to 700 nm": 16, "700 to 1350 nm": 8.4}, "mean_interband_ε2_from_800_to_2500_nm": 26}, "structure": {"cell": {"a": 4.297, "c": 10.509}, "sites": [["Sr", "2g", 0, 0.5, 0.2329], ["Cu", "1a", 0, 0, 0], ["Cu", "1b", 0.5, 0.5, 0], ["Cu", "2g", 0, 0.5, 0.6434], ["Sn", "1c", 0.5, 0.5, 0.5], ["As", "1d", 0, 0, 0.5], ["As", "2g", 0, 0.5, 0.8731]], "relaxed_in": "r²SCAN", "starting_structure": "a calculated one from the Alexandria database"}, "ground_state": {"method": "r²SCAN", "program": "dft", "energy_above_hull_meV_per_atom": 35, "magnetic_order": "none"}, "notes_on_the_results": {"notes": ["The free electrons' plasma energy is 3.51 eV (4.1 across c and 1.6 along c). The plasmon is given for light polarised across c, where the crystal conducts best. That polarisation's ε₁ first rises through zero at 2.02 eV, but with an ε₂ of 5.6 that is too damped to count as a plasmon. The lowest zero that is sharp, or has little loss, is the plasmon at 14.08 eV.", "Up to 8 eV, the mean ε₂ of the transitions between bands has a local peak of 14 at 3.2 eV. For light polarised across c, the ε₂ of the transitions between bands is already over 1 at 0.3 eV, the lowest energy that is looked at, so no onset is given. A clear window, in which it stays under 1 just above the plasmon, is looked for only where the plasmon lies under 5 eV.", "At 633 nm, by axis, ε is −0.94 + 5.7i across c and 13 + 6.1i along c.", "Between 0.5 and 5 eV, a small sphere of it in water absorbs with its most prominent peak at 1.86 eV, where its cross-section for each volume is 24 μm² per μm³ and ε is −2.7 + 5.8i for the polarisation that absorbs most. By 5 eV that cross-section has risen further, to 66. The sphere's plasmon needs ε₁ near −3.5 and a small ε₂.", "From 1.43 eV to 1.66 eV the crystal is hyperbolic: ε₁ is negative for one polarisation and positive for another, and in both larger in size than ε₂. The loss matters least at 1.49 eV, where ε is −12 + 9.5i across c and 7.1 + 5.6i along c. Its lower end is set by the positive ε₁, and just beyond it ε is 6.1 + 6.1i along c. Its upper end is set by the negative ε₁, and just beyond it ε is −6.8 + 6.9i across c."]}, "run_times": {"this_property": ["r²SCAN single point with independent-particle optics (10 atoms, 294 k-points, 147-point k-mesh for the optics, 145 bands, k·p interpolation between the k-points): 94 s on 4 vCPUs (AMD EPYC)."]}}